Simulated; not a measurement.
{"formula": "TaNb14Ru", "space_group": "P4/mmm", "property": "electric field gradients and quadrupole couplings", "method": {"name": "r²SCAN", "program": "dft", "known_error": "In our tests on 74 crystals, 83 quadrupole couplings of various elements lay typically 10% from the measured ones, and within 25% four times in five, though small ones can be far off."}, "notes": ["Spin–orbit coupling is left out, which can move the gradients at and beside Ta. In our tests it moved some heavy elements' by next to nothing, and Bi's in Bi₂Se₃ by over half."], "caution": "Some of these results are doubtful; see the notes after them.", "values": {"sites": null}, "structure": {"cell": {"a": 6.569, "c": 6.553}, "sites": [["Ta", "1a", 0, 0, 0], ["Nb", "1b", 0, 0, 0.5], ["Nb", "1d", 0.5, 0.5, 0.5], ["Nb", "2e", 0, 0.5, 0.5], ["Nb", "2f", 0, 0.5, 0], ["Nb", "8r", 0.2536, 0.2536, 0.2468], ["Ru", "1c", 0.5, 0.5, 0]], "relaxed_in": "r²SCAN", "starting_structure": "a calculated one from the Alexandria database"}, "ground_state": {"method": "r²SCAN", "program": "dft", "energy_above_hull_meV_per_atom": 7, "magnetic_order": "none"}, "notes_on_the_results": {"notes": ["The gradients are for atoms at rest. Vzz is the tensor's principal value of largest size, in 10²¹ V/m², and η its asymmetry. C_Q is the size of eQVzz/h, for ⁹³Nb, which has spin 9/2 and Q = −320 mb (Stone, IAEA, INDC(NDS)-0833, 2021). A site's number counts its element's sites in the structure's order. None is given as a value, since a gradient at Nb didn't settle.", "At Nb1, Vzz = −0.88 along c and η = 0, so ⁹³Nb has C_Q = 6.83 MHz and its highest NQR line at 1.14 MHz.", "At Nb2, Vzz = +3.48 along c and η = 0, so ⁹³Nb has C_Q = 26.9 MHz and its highest NQR line at 4.49 MHz. A coarser mesh of k-points changes it by 16%.", "The gradient at Nb3 didn't settle, since its Vzz of about +0.61 changes by 0.32 on a coarser mesh of k-points.", "At Nb4, Vzz = +4.13 at right angles to c and η = 0.32, so ⁹³Nb has C_Q = 31.9 MHz and its highest NQR line at 5.28 MHz. A coarser mesh of k-points changes it by 14%.", "At Nb5, Vzz = −2.02 along its bonds to Nb and Ru and η = 0.33, so ⁹³Nb has C_Q = 15.6 MHz and its highest NQR line at 2.58 MHz. A coarser mesh of k-points changes it by 13%.", "By Löwdin's projections, Nb2's d orbitals hold 4.42 electrons, and dxy + dx²−y² − (dxz + dyz)/2 − dz² is 0.00, with z along the axis of Vzz; Nb4's d orbitals hold 4.39 electrons, and dxy + dx²−y² − (dxz + dyz)/2 − dz² is −0.01, with z along the axis of Vzz; Nb5's d orbitals hold 4.33 electrons, and dxy + dx²−y² − (dxz + dyz)/2 − dz² is +0.11, with z along the axis of Vzz. These counts move charge from anions to cations, so they compare only between sites with like neighbours, and to about 0.03 electron. A positive imbalance makes Vzz more positive, but uneven p orbitals, which aren't counted, often outweigh it.", "Vzz at other sites: Ta −0.08, Ru +0.29. Vzz at Ta is unsure, since it changes much with the k-points.", "At another element's site that isn't called unsure, a coarser mesh of k-points may change the gradient by up to a quarter, or by 0.04 × 10²¹ V/m² where it is small."]}, "run_times": {"this_property": ["r²SCAN single point with electric field gradients (16 atoms, 686 k-points): 14 s on 16 vCPUs (AMD EPYC).", "r²SCAN single point with electric field gradients (16 atoms, 320 k-points): 25 s on 4 vCPUs (AMD EPYC).", "r²SCAN single point (16 atoms, 686 k-points): 17 s on 16 vCPUs (AMD EPYC).", "Together these used 9.9 vCPU-minutes."]}}